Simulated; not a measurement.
{"formula": "Ag2MgScF7", "space_group": "Imm2", "property": "surface energy and band edges", "of": {"face": "(0 1 1)", "terminations": ["F (out of 3 F), with F at 1.51 Å beneath it as cut", "2 F (out of 3 F), with F at 0.36 Å beneath it as cut"]}, "method": {"name": "r²SCAN on a slab", "program": "dft"}, "notes": ["The cut shares one plane's atoms unevenly between the two sides, and a face that ends in a whole plane can have very different values.", "The cut breaks 12.4 Ag–F (2.35 to 2.67 Å) and 4.1 Mg–F (1.99 Å) bonds per nm², for the two new faces together.", "The slab's two sides differ, so its energy and stress are their means, and any pair of numbers is in the order of the terminations.", "The slab is bare and stoichiometric. A learned potential (PET-OMat) chose its cut.", "The remaining notes are on the crystal's structure and ground state.", "r²SCAN puts Cu's and Ag's filled d levels too high, so such a compound's gap is typically 1 to 2 eV too narrow, and can close."], "caution": "Some of these results are doubtful; see the notes after them.", "values": {"mean_surface_energy_J_per_m2": null, "ionisation_energy_eV": null, "electron_affinity_eV": null}, "structure": {"cell": {"a": 7.408, "b": 10.487, "c": 7.779}, "sites": [["Ag", "4c", 0.2431, 0, 0], ["Ag", "4d", 0, 0.2632, 0.2132], ["Mg", "4c", 0.2483, 0, 0.4644], ["Sc", "4d", 0, 0.2482, 0.7166], ["F", "2a", 0, 0, 0.3841], ["F", "2b", 0, 0.5, 0.0402], ["F", "4d", 0, 0.1535, 0.9452], ["F", "4d", 0, 0.349, 0.4921], ["F", "8e", 0.1983, 0.1325, 0.6393], ["F", "8e", 0.1995, 0.3674, 0.7884]], "relaxed_in": "r²SCAN", "starting_structure": "a calculated one from the Materials Cloud three-dimensional crystals database, as copied in the data set Massive Atomic Diversity", "slab": {"atoms": 66, "thickness_A": 18.7, "surface_cell": {"a": 7.41, "b": 7.51, "gamma": 60.4}}}, "ground_state": {"method": "r²SCAN", "program": "dft", "energy_above_hull_meV_per_atom": 8, "magnetic_order": "none"}, "notes_on_the_results": {"notes": ["As cut, the slab has an electric field inside, from a polar cut or from charge that passes between its sides, and it wasn't relaxed. Another termination of this face needn't have one. Such a field tilts a slab's levels, and makes its energy depend on its thickness. So its figures are unreliable, and none is given as a value."], "on_the_method": {"known_error": "None applies, since it gives no value."}}, "run_times": {"this_property": ["The learned potential PET-OMat, first guess at the structure, which DFT may not use (22 atoms): 15 s on 4 vCPUs (AMD EPYC).", "The learned potential PET-OMat, screening and relaxations of candidate slabs, 5 runs (at most 128 atoms): from 2.6 min (1 face) to 15 min (12 faces) on 16 vCPUs (AMD EPYC), summing to 32 min.", "r²SCAN single point, 29 runs: from 15 s (44 atoms, 24 k-points) to 10 min (154 atoms, 32 k-points, cell with vacuum) on 16 vCPUs (AMD EPYC), summing to 56 min.", "r²SCAN single point, 6 runs (22 atoms): from 19 s (36 k-points) to 42 s (90 k-points) on 4 vCPUs (AMD EPYC), summing to 2.6 min.", "r²SCAN relaxation in a fixed cell, 4 runs (6 k-points, cell with vacuum): from 2.3 min (88 atoms, 12 steps) to 3.9 min (132 atoms, 9 steps) on 16 vCPUs (AMD EPYC), summing to 12 min.", "r²SCAN single point with band energies, 2 runs (132 atoms, 6 k-points, bands at 17 k-points, cell with vacuum): 3.6 to 3.9 min each on 16 vCPUs (AMD EPYC).", "r²SCAN single point with band energies (22 atoms, 3×3×3 k-mesh, bands at 1 k-point): 14 s on 4 vCPUs (AMD EPYC).", "HSE06 single point with band energies (22 atoms, 3×3×3 k-mesh, bands at 1 k-point): 41 s on 16 vCPUs (AMD EPYC).", "Together these used 29 vCPU-hours.", "These runs were for 12 cuts of its faces together."]}}